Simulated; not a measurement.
{"formula": "Na3Cd2HfO6", "space_group": "C2/m", "property": "magnetocrystalline anisotropy and orbital moments", "method": {"name": "r²SCAN with spin–orbit coupling, by second variation with a local stand-in for r²SCAN's exchange–correlation kernel in the spins' response", "program": "dft", "known_error": "On 20 ferromagnetic metals in our tests, given their measured structures and orders, it had the measured easy direction for 15 and the anisotropy constant within a factor of two for 10, but another order can reverse its sign."}, "notes": ["These values belong to the calculated collinear order, which may well not be the real one, and another order would have others.", "The finest k-mesh has 2,352 points, with 92 empty bands and a smearing of 0.1 eV.", "An element's sites are numbered as they come in the structure.", "The remaining notes are on the crystal's structure and ground state.", "r²SCAN can give a metal moments that are too large, or that the real one lacks, and can choose the wrong order."], "caution": "The crystal's structure or ground state is in some doubt; see the notes after the results.", "values": {"anisotropy_constant_MJ_per_m3": null}, "structure": {"cell": {"a": 5.735, "b": 9.702, "c": 5.834, "beta": 110.28}, "sites": [["Na", "2a", 0, 0, 0], ["Na", "4g", 0, 0.3279, 0], ["Cd", "4h", 0, 0.1675, 0.5], ["Hf", "2d", 0, 0.5, 0.5], ["O", "4i", 0.2632, 0, 0.7111], ["O", "8j", 0.2224, 0.3459, 0.7237]], "relaxed_in": "r²SCAN", "starting_structure": "a calculated one from the Alexandria database"}, "ground_state": {"method": "r²SCAN", "program": "dft", "energy_above_hull_meV_per_atom": 58, "magnetic_order": "ferromagnetic"}, "notes_on_the_results": {"notes": ["None of the figures below is given as a value, since it is an oxide or a halide that comes out as a metal, which is often false and then spoils the anisotropy.", "Spin–orbit coupling is added to the collinear state by second variation. In r²SCAN the spin moments within atomic spheres are Cd 0.05, O1 0.16, O2 0.15 μB. The net spin moment gives μ₀M = 0.08 T.", "The easiest direction comes out as [−0.64 0 1]. Spins along b cost 0.0017 meV per magnetic atom more, and along [1 0 0.79], the hardest, 0.0044. The barrier between the first two is K = 0.0107 MJ/m³, to within about 0.0017 from the k-points and their smearing.", "Orbital moments within atomic spheres, in second variation, with the spins along [−0.64 0 1] and then along b, and positive where parallel to the atom's spin: Cd 0.010 and 0.004; O1 −0.004 and 0.000 μB.", "The remaining notes are on the crystal's structure and ground state.", "The ground state's Fermi level lies about 0.2 eV below a gap of about 2.8 eV, with 1 hole between them for every 12 atoms. The crystal's carriers and moments are those of holes in its anions' p bands. A functional without exact exchange spreads such holes too far, and so can a hybrid on the same symmetric structure. A real crystal would probably trap them, on single anions or in bonds between two, and not be a magnetic metal."]}, "run_times": {"this_property": ["r²SCAN single point with force-theorem magnetic anisotropy, 2 runs (12 atoms, 294 k-points, spin-polarised): 31 s and 95 s (2,352-point k-mesh for the non-self-consistent bands) on 16 vCPUs (AMD EPYC).", "pymatgen, Ewald sums of magnetic dipoles: 1 s on 4 vCPUs (AMD EPYC).", "Together these used 34 vCPU-minutes."]}}